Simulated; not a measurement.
{"formula": "LiLa(CO3)2", "space_group": "C2/c", "property": "dielectric response", "method": {"name": "r²SCAN perturbation theory, at 0 K", "program": "dft", "known_error": "In our tests against measurements, in r²SCAN, electronic permittivities of main-group and closed-shell compounds were typically 4% too high (65 crystals), and static ones under 20 were 4% off (85, mostly measured at room temperature)."}, "notes": ["The indices and the reflectance, at normal incidence, hold well below the gap and above the vibrations, and the polarisability is by Clausius and Mossotti's relation. A single permittivity is a mean over directions, and the single index and the reflectance follow from the mean electronic permittivity. The principal indices are listed lowest first, and the birefringence is their spread.", "Tensors have x along a and y in the plane of a and b, and a Born tensor is that of the atom at its site's listed position, with a row for each direction of the field. An element's sites are numbered in the structure's order.", "The listed frequencies are harmonic, at Γ and transverse, with each degenerate set given once. Stability away from Γ wasn't calculated.", "The remaining notes are on the crystal's structure and ground state.", "The gap in r²SCAN is typically 20 to 30% too narrow, by our tests."], "values": {"static_permittivity": 9.33, "electronic_permittivity": 3.02, "ionic_permittivity": 6.31, "refractive_index": 1.74, "principal_refractive_indices": [1.64, 1.775, 1.795], "birefringence": 0.155, "reflectance_below_the_gap": 0.073, "electronic_polarisability_Å3_per_formula_unit": 10.9, "static_permittivity_tensor": [[9.49, 0, 1.05], [0, 9.83, 0], [1.05, 0, 8.68]], "electronic_permittivity_tensor": [[3.02, 0, 0.26], [0, 3.15, 0], [0.26, 0, 2.89]], "born_charges_e": [{"site": "Li", "mean": 1.07, "tensor": [[1.05, 0, 0.07], [0, 1.06, 0], [0.07, 0, 1.11]]}, {"site": "La", "mean": 4.32, "tensor": [[4.59, 0, 0.12], [0, 4.31, 0], [0.29, 0, 4.06]]}, {"site": "C", "mean": 2.39, "tensor": [[2.07, 1.02, 1.23], [0.99, 3.03, -0.47], [1.06, -0.77, 2.08]]}, {"site": "O1", "mean": -1.69, "tensor": [[-1.62, -0.15, -0.7], [-0.11, -1.43, 0.42], [-0.66, 0.39, -2.02]]}, {"site": "O2", "mean": -1.68, "tensor": [[-2.01, -1.07, -0.26], [-1.13, -1.9, -0.25], [-0.19, -0.14, -1.15]]}, {"site": "O3", "mean": -1.71, "tensor": [[-1.25, 0.25, -0.36], [0.21, -2.4, -0.79], [-0.38, -0.97, -1.49]]}], "infrared_active_frequencies_cm-1": [131, 146, 159, 167, 190, 194, 207, 211, 231, 231, 253, 351, 394, 436, 574, 680, 683, 728, 738, 844, 852, 1104, 1107, 1383, 1407, 1491, 1516], "permittivity_that_each_adds": [0.52, 0.78, 1.23, 0.16, 0.77, 0.49, 0.28, 0.22, 0.4, 0.08, 0.34, 0.01, 0.25, 0.16, 0.1, 0.0, 0.0, 0.0, 0.0, 0.03, 0.01, 0.0, 0.0, 0.19, 0.06, 0.08, 0.14], "other_optical_frequencies_cm-1": [105, 117, 118, 138, 139, 175, 177, 194, 197, 212, 223, 239, 247, 262, 303, 406, 435, 578, 686, 693, 730, 734, 847, 860, 1109, 1114, 1420, 1432, 1475, 1517], "highest_polar_longitudinal_frequency_cm-1": 1636}, "structure": {"cell": {"a": 10.175, "b": 7.874, "c": 6.884, "beta": 124.78}, "sites": [["Li", "4e", 0, 0.2475, 0.25], ["La", "4e", 0, 0.8053, 0.25], ["C", "8f", 0.2321, 0.4425, 0.6273], ["O", "8f", 0.1211, 0.0852, 0.1961], ["O", "8f", 0.1237, 0.3308, 0.5592], ["O", "8f", 0.2029, 0.4147, 0.0211]], "relaxed_in": "r²SCAN", "starting_structure": "a calculated one from the Materials Project"}, "ground_state": {"method": "r²SCAN", "program": "dft", "energy_above_hull_meV_per_atom": 0, "magnetic_order": "none"}, "notes_on_the_results": {"notes": ["Of the 6.31 that the ions add to the mean permittivity, 1.23 comes from the vibration at 159 cm⁻¹ (kinetic energy 47% O, 41% La and 11% C), 0.78 from that at 146 cm⁻¹ (66% O and 23% La) and 0.77 from that at 190 cm⁻¹ (62% O and 27% La). The lowest vibration that adds 0.1 or more is at 131 cm⁻¹ (91% O), and adds 0.52. The polar vibrations' mean frequency, weighted by what each adds and taken over inverse squares, is 185 cm⁻¹.", "The lowest optical vibration's kinetic energy is 81% La and 17% O, and the highest one's 74% C and 26% O.", "The structure's symmetry forbids piezoelectricity."]}, "run_times": {"this_property": ["r²SCAN DFPT Γ-point phonons, permittivity and Born charges with their ground state (20 atoms, 48 k-points, further k-points of its own for the field's response): 35 s on 16 vCPUs (Intel Xeon)."]}}